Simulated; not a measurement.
{"formula": "LiBr", "space_group": "Fm-3m", "property": "the electronic and static permittivities, Born charges and optical vibrations at Γ", "method": {"name": "a repeat of the dielectric response, starting from the crystal as relaxed in r²SCAN", "program": "VASP 6.6.1", "run_in": "r²SCAN", "the_first_calculation_was_run_in": "r²SCAN", "as_run": ["VASP calculated the response to a field from finite fields, and the vibrations at Γ from displacements in r²SCAN, for the crystal as our DFT code relaxed it."], "by_quantity": ["birefringence: r²SCAN, of the electrons alone, at long wavelengths; in size", "refractive index: r²SCAN, of the electrons alone, at long wavelengths"], "the_first_calculation_in_general": "Perturbation theory gives the electronic permittivity and, except in most magnets, the Born charges. Where it can't take the ground state's functional, another stands in. Harmonic vibrations give the ions' part. Against measurements, r²SCAN's electronic permittivity was typically 5% off (HSE06's 2%), at worst 31% high or 66% low, and the top frequency 3%. Across 120 crystals, r²SCAN's static permittivity was typically 4% off below 20, and 21% above. Our DFT code gives the electrons' response and force constants. A repeat uses VASP. Our own scripts take slopes where runs give only forces or Berry phases, impose symmetry and sum rules, find the modes, and apply Gonze and Lee's formulas.", "caveats": ["VASP's response to a field is on a fixed k-mesh, and unlike our DFT code's has no test of its own error."]}, "notes": ["VASP calculated the response to a field from finite fields, and the vibrations at Γ from displacements in r²SCAN, for the crystal as our DFT code relaxed it.", "VASP's response to a field is on a fixed k-mesh, and unlike our DFT code's has no test of its own error. We set its finite fields up to 2.5 times as strong as those from which VASP warns of tunnelling."], "values": {"electronic_permittivity": 3.19, "static_permittivity": 14.4, "refractive_index": 1.787, "birefringence": 0, "lowest_optical_vibration_at_Γ_in_cm⁻¹": 157, "highest_vibration_at_Γ_without_the_longitudinal_shift_in_cm⁻¹": 157, "highest_vibration_at_Γ_with_the_longitudinal_shift_in_cm⁻¹": 334}, "structure": {"cell": {"a": 5.481}, "sites": [["Li", "4a", 0, 0, 0], ["Br", "4b", 0.5, 0.5, 0.5]], "relaxed_in": "r²SCAN", "starting_structure": "a measured one from the Crystallography Open Database"}, "notes_on_the_results": {"notes": ["Electronic permittivity ε∞, with the ions held: 3.19. Well below the gap and above the vibrations, the mean gives a refractive index of 1.787.", "Born charges in e, as means over directions: Li +1.22, Br −1.22.", "Static permittivity, with the ions free and the cell held: 14.4. The ions' part comes from the vibration at 157 cm⁻¹, whose kinetic energy is 92% Li.", "Optical vibrations at Γ, without the longitudinal shift, in cm⁻¹: 157* (×3). Those marked * are infrared-active. With the field that a long polar wave brings, the highest frequency in any direction is 334 cm⁻¹."]}, "run_times": {"this_calculation": ["VASP, r²SCAN finite-field permittivity and Born charges with their ground state (2 atoms, 5×5×5 k-mesh): 3.5 min on 16 vCPUs (Intel Xeon).", "VASP, r²SCAN forces in one displaced cell for Γ phonons, 4 runs (2 atoms, 6×6×6 k-mesh): 16 to 24 s each on 16 vCPUs (AMD EPYC), summing to 80 s.", "Together these used 77 vCPU-minutes."]}}